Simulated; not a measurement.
{"formula": "Rb3U3ZrS8", "space_group": "R-3m", "property": "band gap", "method": {"name": "HSE06, without phonons or spin–orbit coupling", "program": "dft", "known_error": "In our tests HSE06 and r²SCAN disagreed on which magnets are half-metals, as on Co₂MnSi and Co₂FeSi, and we have no test of one spin's gap against measurement."}, "notes": ["HSE06 exaggerates a metal's splitting of the spins, and can make a half-metal of one that really has no such gap, or no moments.", "The calculation keeps the crystal's symmetry, so it could miss a gap that needs orbitals or charges to order, or atoms to pair.", "The remaining notes are on the crystal's structure and ground state.", "A partly filled 5f shell has several states in r²SCAN, and a calculation can end in one that is up to 0.1 eV per atom above the lowest, with another gap and another ranking of the magnetic orders.", "The ground state's moments on uranium are the spins alone, without the orbital moments that spin–orbit coupling brings. The real moments on uranium, and their order, may be quite different, or they may vanish.", "r²SCAN puts the filled 5f levels of uranium too high and the empty ones too low, which can close a gap, and then makes its magnetic order unreliable.", "r²SCAN+rVV10 can give a metal moments that are too large, or that the real one lacks, and can choose the wrong order."], "caution": "Some of these results are doubtful; see the notes after them.", "values": {"band_gap_eV": 0.0, "gap_of_one_spin_eV": 3.21}, "structure": {"cell": {"a": 7.966, "c": 23.47}, "sites": [["Rb", "9d", 0.5, 0, 0.5], ["U", "9e", 0.5, 0, 0], ["Zr", "3a", 0, 0, 0], ["S", "6c", 0, 0, 0.2662], ["S", "18h", 0.1574, 0.8426, 0.0631]], "relaxed_in": "r²SCAN+rVV10", "starting_structure": "a calculated one from the Alexandria database"}, "ground_state": {"method": "r²SCAN+rVV10", "program": "dft", "energy_above_hull_meV_per_atom": 18, "band_gap_eV": 0.0, "band_gap_with_spin_orbit_eV": 0.0, "magnetic_order": "ferromagnetic", "kind_of_order_is_decided_in_this_method": false}, "notes_on_the_results": {"notes": ["The bands touch, cross or nearly do, so any gap is under 0.05 eV.", "The band edges aren't followed once the gap has closed, so how far the bands overlap or have crossed is unknown.", "It is a half-metal in HSE06: the minority spin has a gap of 3.21 eV, with the Fermi level about 3.0 eV above the gap's lower edge.", "HSE06's state is the lower of two that were found with the d or f orbitals filled differently, by 6 meV per atom.", "In r²SCAN+rVV10 it isn't a half-metal.", "The remaining notes are on the crystal's structure and ground state.", "The magnetic order is undecided, since the lowest states are too close to rank with confidence.", "The ground state's bands, in r²SCAN+rVV10, touch or overlap only slightly, and that functional can close a real gap."]}, "run_times": {"this_property": ["HSE06 single point with band energies (15 atoms, 50 k-points, bands at 6 k-points, spin-polarised): 21 min on 16 vCPUs (Intel Xeon).", "HSE06 single point with band energies, 2 runs (15 atoms, 50 k-points, spin-polarised): 36 min (bands at 6 k-points) and 43 min (bands at 18 k-points) on 32 vCPUs (Intel Xeon).", "PBEsol+U single point, 2 runs (15 atoms, 2×2×2 k-mesh, spin-polarised): 15 to 60 s each on 4 vCPUs.", "PBEsol+U search for the lowest filling of the orbitals (15 atoms, 2×2×2 k-mesh, spin-polarised, light settings): 3.2 min on 4 vCPUs (AMD EPYC).", "Together these used 48 vCPU-hours."]}}